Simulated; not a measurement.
{"title": "A matched pair for the selective deposition of Mo: MoCl₅, with BuSH as the inhibitor, on Ta(110) and on SiO₂", "precursor": "MoCl₅ [molybdenum pentachloride]", "inhibitor": "BuSH [butanethiol]", "series": ["Selective deposition: MoCl₅ [molybdenum pentachloride], after BuSH [butanethiol], on two surfaces. The first is each member in turn, and the second is amorphous SiO₂ with 4.1 OH per nm²"], "method": "Plane-wave PAW DFT, on periodic slabs. Learned potentials quenched any glass and proposed the poses and paths, and r²SCAN+rVV10 refined the lowest, so it gives the structures, bond lengths and charges. The other functionals' energies are single points on those structures, with hybrids only where the slab has a gap. A lower pose or path may exist, and only a few sorts of first reaction were searched. On a layer those were up to three sorts at what is left of the surface, and one attack on the inhibitor.", "known_errors": "Such calculations failed our test of whether they predict a measured selectivity. A kinetic rule, which we fixed beforehand, turned their energies into a call of growth on one surface, on the other, or with no selectivity. It was right for 22 of 50 published cases (44%), where always saying “no selectivity” is right for 25. Of the 25 selective cases it got 6 and had 3 backwards, and it called 9 of the other 25 selective. Where all the functionals agreed it was right for 19 of 38. On 24 further cases it got 11, as does that same guess. This tests the slabs, the energies and that rule together, and says nothing of any one energy's accuracy. The simpler comparisons of rates that are given here weren't tested themselves, and neither they nor the methods' agreement should be read as a forecast of whether or where a film grows. Each surface is one small, ideal patch, which is taken to stay as it is. A rate is that of the most reactive site that was found, however scarce, so a face with few such sites can seem as reactive as one with many. Steps, grain boundaries, dirt, later reactions, the precursor's decomposition in the gas and the growth of nuclei are left out, so a ratio of first steps' rates isn't a film's selectivity. This method's transition states missed our check against measurements: r²SCAN+rVV10 put 18 of 19, mostly of small molecules on silicon and metals, lower against the gas than experiments do, and was off by 0.38 eV on average (76% of their mean size, or 3.7 decades in a rate at 250 °C), and rev-vdW-DF2 by 0.30 eV (59%). A second check judged r²SCAN+rVV10's mean errors by pass marks that we fixed beforehand. Its measurements are mostly of small molecules, and its desorptions mostly of weakly bound ones, near 200 K. The 55 free-energy barriers to desorption from metals were 22% off, mostly too high, which passes, but is no better than guessing one value for all (rev-vdW-DF2 was 30% off, mostly too low, and misses). Without Au and Ag r²SCAN+rVV10's error is 32%, which would miss. The 31 on bare oxides and graphite were 18% off, which passes (rev-vdW-DF2 was 29% off, and misses). The 20 prefactors of desorption were 1.5 decades off, mostly too high, which only just passes, but is no better than guessing one value for all. The 16 free-energy barriers to a first reaction on metals were 26% off, mostly too low, which misses (rev-vdW-DF2 was 26% off, mostly too low, and misses). The 14 free-energy barriers to a layer's decomposition on metals were 51% off, mostly too high, which misses, and is no better than guessing one value for all (rev-vdW-DF2 was 50% off, and misses). The worst was four times too high, in a perfect layer that left its fragments no free site, and 3 more layers gave no value. The 10 chances that a precursor reacts at a collision were 4.2 decades off, too high in 8, which misses, and is no better than guessing one value for all (rev-vdW-DF2 was 4.0 decades off, too high in 8, and misses). About half of those references are our estimates from the dose that saturates a face, whereas the calculation is for its best site. The 12 chances that H₂ or CH₄ reacts at a collision with a metal were 1.6 decades off, too high in 12, which passes (rev-vdW-DF2 was 1.0 decades off, too high in 10, and passes). The 43 full layers' densities were 27% off, which misses. On metals the outcome was right for 42 of 43 molecules that react on heating, and 18 of 27 that leave whole, which misses. Another 5 of its slowest cases hadn't ended. No rate was checked for a precursor of Mo, Ru or Hf, on a native oxide, or for any precursor on a layer. The SiO₂ slab isn't in its lowest form. The values here count from the slab as it was prepared, unless they say otherwise.", "definitions": "Energies are electronic ones, in eV, with no zero-point term. A binding energy, a top and a reaction energy count from the surface and the molecule apart, and are negative where they lie lower. A reaction's top is its highest saddle, or what stands in for one, and its products may lie higher still. Its barrier is that top above the whole molecule's bound state, as it's given. No barrier was searched between that state and the gas or a path's start, so the desorption barrier is taken as the binding's size. A reaction's values are those of the site where its path was followed, and its product may lie lower at another. A table of the fastest reaction's rates takes each method's own fastest at each temperature. But on a layer each reaction's way in from the gas was followed too, and gives the top where it's the harder step. A layer's loss counts from the intact layer, with any co-reactant apart. It's that of one of the better-held molecules, so a weaker one may go sooner, and the last ones later. A method that has no value for it is given r²SCAN+rVV10's in the fates. Those and the uptakes are a freshly dosed layer's, before any co-reactant. A star marks what is bound to the surface, and ·H a molecule or ligand that has taken up a hydrogen.", "rates": {"about": "Rates are by transition-state theory, from each named method's energies on r²SCAN+rVV10's structures, with a value for each temperature. The spread is the range of the methods' logarithms. rev-vdW-DF2 and optB88-vdW are close kin, so their agreement shows little. Gases are ideal, with their translation, rigid rotation, symmetry number and spin. Calculated vibrations are r²SCAN+rVV10's harmonic ones, of the whole molecule and of the surface's light atoms that it engages. A small imaginary one counts as real, and any under 50 cm⁻¹ is raised to that. Vibrations from the clean face are r²SCAN+rVV10's harmonic ones for the same sort of state without the inhibitor, so they leave out any entropy that crowding takes. Estimated vibrations come from a rule of ours, which turns a gas's rigid motions into soft vibrations and is fitted to calculated ones, so their prefactors are only typical ones. On 919 calculated states, most of them outside that fit, it misses the free energy's thermal part by 12% on average (about 13-fold in a rate at 280 °C), and by far more with bulky ligands, so it's shifted to match a like calculated state where there is one. Every site is taken to cover 0.2 nm², to match the calculated one, to ignore its neighbours and to trap each molecule that strikes it while it's empty. Desorption follows from that by detailed balance. “At once” marks a constant over kT/h, about 10¹³ s⁻¹, where this theory fails and no spread is given. A reaction's rate is how fast an unreacted site is converted for good, if that were its only reaction. A product can fall back until its by-product leaves, or until a further step uses it up, which is assumed to take a second. Only the time that a site spends unreacted is counted, unless a reaction's note says otherwise, so a rate can exceed that step's. A reaction with no barrier, whose product lies below the bound molecule, is taken straight from the gas, with no wait as that molecule, so its rate is an upper limit. A layer's group that leaves as a molecule counts as lost only once it's in the gas. An H atom that splits off an arriving molecule on a metal is assumed not to return. The rate includes the wait for a molecule, so it can't exceed the collisions, and methods that all reach that limit may still differ on the barrier. Tunnelling, other conformers and a weakly bound molecule's free gliding are left out, so the spread isn't the whole error. These are single steps on an ideal face, and not rates of growth.", "celsius": [250, 400, 550], "pressures_Pa": {"precursor": 10, "inhibitor": 100}}, "surfaces": {"Ta(110)": {"is": "bare Ta(110)", "work_function_eV": {"r²SCAN+rVV10": 4.98}}, "SiO₂": {"is": "amorphous SiO₂ with 4.1 OH per nm²", "note": "This is one patch of 1.5 nm² of one glass, whose sites differ from each other and from other patches'. It has strained small rings, and hollows about 5 Å deep.", "slab's_band_edges_from_the_vacuum_eV": {"r²SCAN+rVV10": {"highest_filled": -8.15, "lowest_empty": -1.93}, "HSE06-D3(BJ)": {"highest_filled": -9.09, "lowest_empty": -1.75}}}}, "precursor_on_the_clean_surfaces": {"Ta(110)": {"cell": "1.23 nm², 64 atoms before the gas, 3×3 k-points and 510 eV", "doubts": ["Some of these results are doubtful; see the notes after them."], "whole_molecule": {"held_by": "4 bonds between its Mo and the face's Ta and 12 bonds between its Cl and the face's Ta", "shortest_distances_Å": {"its Mo to the face's Ta": 2.63, "its Cl to the face's Ta": 2.59}, "its_most_stretched_bond": "Mo–Cl, by 16%", "bader_charge_of_the_bound_molecule_e": -2.7, "binding_energy_eV": {"r²SCAN+rVV10": -8.87, "rev-vdW-DF2": -7.77, "optB88-vdW": -7.56, "spread": "1.31 eV (15%)"}, "vibrations": "calculated", "desorption": {"log10_prefactor_per_second_at_400_C": 18.6, "log10_rate_constant_per_second": {"r²SCAN+rVV10": [-65.5, -46.8, -34.9], "rev-vdW-DF2": [-54.9, -38.5, -28.1], "optB88-vdW": [-52.9, -37.0, -26.8], "spread": [12.6, 9.8, 8.1]}}}, "fastest_reaction_by_r²SCAN+rVV10_at_400_C": {"equation": "MoCl₅ → MoCl₄* + Cl*", "doubts": ["Some of these results are doubtful; see the notes after them."], "sort": "scission of its Mo–Cl bond", "bader_charge_of_the_gas's_atoms_at_its_end_e": -2.63, "vibrations": "calculated", "notes_on_the_results": {"doubts": ["No barrier was found on the path to its product. By r²SCAN+rVV10 at 400 °C its product mostly falls back, so its rate rests on the assumed further step, and would be higher if that is quicker, as when its parts move apart on the metal or one of them desorbs."]}}, "notes_on_the_results": {"doubts": ["The search for poses also met a reacted state (MoCl₅ → MoCl* + Cl* + Cl* + Cl* + Cl*) at about -10.5 eV in r²SCAN+rVV10, below the bound molecule and every product on the surface that is given. No path to it is given, so the molecule may be held more firmly than these values and rates suggest."]}}, "SiO₂": {"cell": "1.45 nm², 101 atoms before the gas, 1×1 k-points and 540 eV", "whole_molecule": {"held_by": "1 bond between its Mo and the face's O and 1 hydrogen bond between its Cl and the face's H", "shortest_distances_Å": {"its Mo to the face's O": 2.28, "its Cl to the face's H": 2.11}, "bader_charge_of_the_bound_molecule_e": -0.04, "binding_energy_eV": {"r²SCAN+rVV10": -1.08, "rev-vdW-DF2": -0.9, "optB88-vdW": -1.18, "HSE06-D3(BJ)": -1.15, "spread": "0.28 eV (26%)"}, "vibrations": "calculated", "desorption": {"log10_prefactor_per_second_at_400_C": 17.6, "log10_rate_constant_per_second": {"r²SCAN+rVV10": [8.3, 10.4, 11.7], "rev-vdW-DF2": [10.0, 11.7, 12.8], "optB88-vdW": [7.4, 9.7, 11.1], "HSE06-D3(BJ)": [7.6, 9.9, 11.3], "spread": [2.6, 2.0, 1.7]}}}, "fastest_reaction_by_r²SCAN+rVV10_at_400_C": {"equation": "O–H* + MoCl₅ → O–MoCl₄* + HCl", "doubts": ["Some of these results are doubtful; see the notes after them."], "sort": "exchange of its Cl with the face's O–H", "lengths_at_its_top_Å": {"O–H, parting": 1.83, "H–Cl, forming": 1.31, "Mo–O, forming": 1.96}, "reaction_energy_with_the_by_product_in_the_gas_eV": {"r²SCAN+rVV10": -0.2, "rev-vdW-DF2": -0.15, "optB88-vdW": -0.4, "HSE06-D3(BJ)": -0.35, "spread": "0.25 eV (125%)"}, "the_same_with_the_product_settled_to_a_lower_form_which_the_rates_do_not_use_eV": {"r²SCAN+rVV10": -0.67, "rev-vdW-DF2": -0.5, "optB88-vdW": -0.65, "HSE06-D3(BJ)": -0.72, "spread": "0.22 eV (33%)"}, "desorption_barrier_of_the_by_product_eV": {"r²SCAN+rVV10": 0.34, "rev-vdW-DF2": 0.31, "optB88-vdW": 0.4, "HSE06-D3(BJ)": 0.37, "spread": "0.09 eV (26%)"}, "vibrations": "calculated", "log10_prefactor_per_second_at_400_C": 13.3, "notes_on_the_results": {"doubts": ["Another proposed path, which might be lower, came to nothing in DFT."]}}, "other_reactions": [{"equation": "MoCl₅ → MoCl₄* + Cl*", "no_result": "DFT followed it, but its top, its product or its rate was unsound, so its values are left out. As calculated it wasn't clearly faster than those that are given, though it might be."}]}}, "inhibitor_on_the_clean_surfaces": {"Ta(110)": {"cell": "1.23 nm², 64 atoms before the gas, 3×3 k-points and 510 eV", "whole_molecule": {"held_by": "2 bonds between its S and the face's Ta", "shortest_distances_Å": {"its S to the face's Ta": 2.5}, "bader_charge_of_the_bound_molecule_e": -0.37, "binding_energy_eV": {"r²SCAN+rVV10": -2.08, "rev-vdW-DF2": -1.77, "optB88-vdW": -1.77, "spread": "0.31 eV (15%)"}, "vibrations": "calculated", "desorption": {"log10_prefactor_per_second_at_400_C": 17.8, "log10_rate_constant_per_second": {"r²SCAN+rVV10": [-1.2, 3.0, 5.7], "rev-vdW-DF2": [1.7, 5.3, 7.6], "optB88-vdW": [1.7, 5.3, 7.6], "spread": [2.9, 2.3, 1.9]}}}, "fastest_reaction_by_r²SCAN+rVV10_at_400_C": {"equation": "BuSH → SBu* + H*, by S–H scission", "doubts": ["Some of these results are doubtful; see the notes after them."], "sort": "scission of its S–H bond", "bader_charge_of_the_gas's_atoms_at_its_end_e": -1.4, "vibrations": "calculated", "notes_on_the_results": {"doubts": ["No barrier was found on the path to its product, so its rate is an upper limit.", "Its reaction energy is that of a lower form of the product, to which no way was calculated."]}}, "other_reactions": [{"equation": "BuSH → SH* + C₄H₉*", "doubts": ["Some of these results are doubtful; see the notes after them."], "notes_on_the_results": {"doubts": ["Another proposed path, which might be lower, came to nothing in DFT.", "Its reaction energy is that of a lower form of the product, to which no way was calculated."]}}]}, "SiO₂": {"cell": "1.45 nm², 101 atoms before the gas, 1×1 k-points and 540 eV", "whole_molecule": {"held_by": "2 hydrogen bonds between its S and the face's H", "shortest_distances_Å": {"its S to the face's H": 2.17}, "bader_charge_of_the_bound_molecule_e": 0.09, "binding_energy_eV": {"r²SCAN+rVV10": -0.94, "rev-vdW-DF2": -0.9, "optB88-vdW": -1.14, "HSE06-D3(BJ)": -1.03, "ωB97M-V": -0.94, "spread": "0.24 eV (26%)"}, "vibrations": "calculated", "desorption": {"log10_prefactor_per_second_at_400_C": 17.2, "log10_rate_constant_per_second": {"r²SCAN+rVV10": [9.5, 11.2, 12.3], "rev-vdW-DF2": [9.9, 11.6, 12.6], "optB88-vdW": [7.5, 9.7, 11.1], "HSE06-D3(BJ)": [8.6, 10.6, 11.8], "ωB97M-V": [9.5, 11.3, 12.3], "spread": [2.4, 1.9, 1.5]}}}, "fastest_reaction_by_r²SCAN+rVV10_at_400_C": {"equation": "OH* + BuSH → SBu* + H₂O", "sort": "condensation of its S–H with the face's O–H group", "lengths_at_its_top_Å": {"S–H, parting": 1.68, "Si–O, parting": 1.74, "H–O, forming": 1.16, "Si–S, forming": 2.47}, "desorption_barrier_of_the_by_product_eV": {"r²SCAN+rVV10": 0.2, "rev-vdW-DF2": 0.06, "optB88-vdW": 0.13, "HSE06-D3(BJ)": 0.06, "ωB97M-V": 0.17, "spread": "0.14 eV (70%)"}, "vibrations": "calculated", "log10_prefactor_per_second_at_400_C": 11.9}, "other_reactions": [{"equation": "BuSH → SBu* + H*, by S–H scission, opening one of the face's Si–O bonds", "notes_on_the_results": {"doubts": ["At 400 °C its product mostly falls back.", "A path with a saddle 0.12 eV lower was passed over, for its poorer product or its other stages."]}}]}}, "inhibitor_layers": {"Ta(110)": {"form": "a layer of C₄H₉S from BuSH, held by S–Ta bonds (BuSH → C₄H₉S* + ½ H₂)", "molecules_in_the_cell": 7, "molecules_per_nm2": 5.7, "height_Å": 7.7, "bonds_to_the_face": {"S–Ta": {"for_each_molecule": 3.6, "mean_Å": 2.56}}, "share_of_the_face_hidden_from_above": 1.0, "widest_opening_from_above_Å": 0.2, "widest_opening_with_one_missing_Å": 1.8, "energy_of_adding_the_first_eV": {"r²SCAN+rVV10": -3.69, "rev-vdW-DF2": -3.24, "optB88-vdW": -3.22, "spread": "0.47 eV (13%)"}, "loss_by_heat": {"equation": "C₄H₉S* → C₄H₉* + S*", "doubts": ["Some of these results are doubtful; see the notes after them."], "reaction_energy_eV": {"r²SCAN+rVV10": -1.42, "rev-vdW-DF2": -1.25, "optB88-vdW": -1.25, "spread": "0.17 eV (12%)"}, "vibrations": "calculated and estimated", "log10_rate_of_crossing_its_top_per_molecule_per_second": {"r²SCAN+rVV10": [10.6, 11.2, 11.5], "rev-vdW-DF2": [11.0, 11.5, 11.8], "optB88-vdW": [10.9, 11.4, 11.7], "spread": [0.4, 0.3, 0.3]}, "notes_on_the_results": {"doubts": ["In C₄H₉S* → C₄H₉* + S* nothing was followed to the gas. Its products lie where the path ended, which may be far above their lowest places. So the molecule may decompose nearly as fast as it crosses that top.", "The layer is crowded, in that its weakest molecule gains 1.6 eV less than a lone one in r²SCAN+rVV10. Any one molecule's loss can relieve that, so a fast loss may only thin the layer."]}}}, "SiO₂": {"form": "a layer of C₄H₉S from BuSH, held by S–Si bonds, in place of some of the face's OH (BuSH + OH* → C₄H₉S* + H₂O)", "molecules_in_the_cell": 5, "molecules_per_nm2": 3.4, "height_Å": 3.5, "bonds_to_the_face": {"S–Si": {"for_each_molecule": 1.0, "mean_Å": 2.11}}, "share_of_the_face_hidden_from_above": 0.94, "widest_opening_from_above_Å": 1.6, "widest_opening_with_one_missing_Å": 2.4, "face's_protons_left_in_the_cell": {"O–H": 1}, "energy_of_adding_the_first_eV": {"r²SCAN+rVV10": 0.24, "rev-vdW-DF2": 0.19, "optB88-vdW": 0.06, "HSE06-D3(BJ)": 0.06, "ωB97M-V": 0.2, "spread": "0.18 eV (75%)"}, "notes_on_the_results": {"doubts": ["By r²SCAN+rVV10 this form wouldn't be taken up in 100 s at 100 Pa and then stay for a second, between 100 and 300 °C, so the layer may not form.", "At 200 °C, with the inhibitor at 100 Pa and what it gives off at 0.1 Pa, this layer's free energy is about 1.7 eV a cell above that of the clean face, by r²SCAN+rVV10 and a lone molecule's thermal terms. So it would fill only with more of the inhibitor, or less of that gas."]}}}, "precursor_on_a_full_layer": {"Ta(110)": {"note": "These take the layer as given, though r²SCAN+rVV10 doesn't show it to stay at 250 or 400 or 550 °C.", "cell": "1.23 nm², with 162 atoms in the slab and its layer, 3×3 k-points and a cutoff of 510 eV", "doubts": ["Some of these results are doubtful; see the notes after them."], "whole_molecule": {"held_by": "the charge that it has traded with the surface, with no bond or hydrogen bond, going by distances", "shortest_distances_Å": {"its Mo to an inhibitor's H": 2.91}, "height_of_its_Mo_above_the_undisturbed_layer's_highest_heavy_atom_Å": 2.5, "bader_charge_of_the_bound_molecule_e": -0.72, "binding_energy_eV": {"r²SCAN+rVV10": -2.05, "rev-vdW-DF2": -1.66, "optB88-vdW": -1.91, "spread": "0.39 eV (19%)"}, "vibrations": "estimated", "desorption": {"log10_prefactor_per_second_at_400_C": 16.8, "log10_rate_constant_per_second": {"r²SCAN+rVV10": [-1.5, 2.6, 5.2], "rev-vdW-DF2": [2.2, 5.5, 7.6], "optB88-vdW": [-0.2, 3.6, 6.0], "spread": [3.7, 2.9, 2.4]}}}, "note_on_the_rates": "They take the molecule to wait as the bound ion, whose coverage isn't known. An empty site's rate, which is an upper limit, has a log10 of 0.4 at 400 °C in r²SCAN+rVV10.", "notes_on_the_results": {"doubts": ["The whole precursor binds more strongly once it has entered between the inhibitors, which is listed as a reaction.", "The bound precursor is partly or wholly an ion, with no bond to the face or the layer. Such ions repel, so this binding holds only for about one to a cell, and doesn't show that they would fill the sites. No hybrid checked that transfer of charge, which semilocal functionals tend to overstate."]}}, "SiO₂": "It wasn't calculated, since this layer isn't shown to stay at any of these temperatures, by any of the methods."}, "precursor_on_a_layer_with_one_molecule_missing": {"Ta(110)": {"note": "These take the layer as given, though r²SCAN+rVV10 doesn't show it to stay at 250 or 400 or 550 °C.", "cell": "1.23 nm², with 148 atoms in the slab and its layer, 3×3 k-points and a cutoff of 510 eV", "doubts": ["Some of these results are doubtful; see the notes after them."], "not_searched": ["No further reaction was searched, since in the learned potential the precursor reacts freely with the face itself.", "The products of scission of its Mo–Cl bond didn't keep their bonds as DFT relaxed them."], "whole_molecule": {"held_by": "the charge that it has traded with the surface, with no bond or hydrogen bond, going by distances", "shortest_distances_Å": {"its Cl to an inhibitor's H": 2.57}, "height_of_its_Mo_above_the_undisturbed_layer's_highest_heavy_atom_Å": 1.5, "bader_charge_of_the_bound_molecule_e": -0.83, "binding_energy_eV": {"r²SCAN+rVV10": -2.31, "rev-vdW-DF2": -1.91, "optB88-vdW": -2.25, "spread": "0.40 eV (17%)"}, "vibrations": "estimated", "desorption": {"log10_prefactor_per_second_at_400_C": 16.8, "log10_rate_constant_per_second": {"r²SCAN+rVV10": [-4.0, 0.6, 3.6], "rev-vdW-DF2": [-0.2, 3.6, 6.0], "optB88-vdW": [-3.4, 1.1, 4.0], "spread": [3.8, 3.0, 2.4]}}}, "notes_on_the_results": {"doubts": ["The whole precursor binds more strongly once it has entered between the inhibitors, which is listed as a reaction.", "The bound precursor is partly or wholly an ion, with no bond to the face or the layer. Such ions repel, so this binding holds only for about one to a cell, and doesn't show that they would fill the sites. No hybrid checked that transfer of charge, which semilocal functionals tend to overstate.", "The search met a form of the layer that lies 0.40 eV below the one that it was given, and its energies count from that."]}}, "SiO₂": "It wasn't calculated, since this layer isn't shown to stay at any of these temperatures, by any of the methods."}, "comparison": {"about": "These are calculated steps on ideal slabs, and no forecast of whether or where a film grows, even where the methods agree. A rule that we built on such steps called 22 of 50 published cases of selective deposition rightly (44%), where always saying “no selectivity” gets 25. What follows comes from the same states as the rates above. The precursor's uptake is how often an empty site gains it for at least a second. Where the bound molecule stays that long, every collision is assumed to count, less any that a calculated saddle before that state turns back. Otherwise it's the collisions times the chance of its likeliest reaction that leaves its central atom there. It has a range where a product can fall back or carry that atom off, or where the whole molecule, if it ignored its neighbours, would fill most sites but leaves within a second, as the further step that uses that state up takes a second or no time. Where r²SCAN+rVV10 has a by-product leave within that second, its calculated exit is the further step, and gives no range. By our own criterion the inhibitor stays where a lone molecule takes the layer's form within 100 s at 100 Pa, and then can't return to the gas within a second. A form that loses an H to a metal, or an acidic one to a bare metallic nitride's N or a metal's adsorbed O (whose hop to the metal is assumed), stays instead unless it's over 0.2 eV uphill in free energy, with that H adsorbed or gone as H₂ at 0.1 Pa, and always where we lack the H's energy. The layer is then taken to be complete, unless heat removes one of its molecules, or takes one over the top of a scission on a metal (other than a β hydrogen's), within a second, which may only thin it, and the precursor then has no rate. Nor has it where a form that wouldn't last crosses such a top, or loses one of two fragments other than H, sooner than it returns to the gas. Otherwise, where no form stays the surface is taken to be clean, though a few molecules may still break there, and where only another form does, whose layer wasn't calculated, the precursor has no rate. A layer is full by our own cut-off on what a further molecule gains, and a missing molecule's site is as it was before the inhibitor came. Further bonds, cross-links and reactions of a molecule's leftover ligands are left out, and only a few sorts of loss were searched. A form that has given off a by-product is assumed not to return, though on a hydroxylated oxide it might, by taking a neighbouring OH's proton.", "the_inhibitor's_fate": {"Ta(110)": {"r²SCAN+rVV10": ["thins or decomposes", "thins or decomposes", "thins or decomposes"], "rev-vdW-DF2": ["thins or decomposes", "thins or decomposes", "thins or decomposes"], "optB88-vdW": ["thins or decomposes", "thins or decomposes", "thins or decomposes"]}, "SiO₂": {"r²SCAN+rVV10": ["reacts too slowly to stay", "reacts too slowly to stay", "reacts too slowly to stay"], "rev-vdW-DF2": ["reacts too slowly to stay", "reacts too slowly to stay", "reacts too slowly to stay"], "optB88-vdW": ["reacts too slowly to stay", "reacts too slowly to stay", "reacts too slowly to stay"], "HSE06-D3(BJ)": ["reacts too slowly to stay", "reacts too slowly to stay", "reacts too slowly to stay"], "ωB97M-V": ["reacts too slowly to stay", "reacts too slowly to stay", "reacts too slowly to stay"]}}, "log10_of_the_precursor's_uptake_on_Ta(110)_over_that_on_SiO₂": {"without the inhibitor": {"r²SCAN+rVV10": [1.0, 1.8, 2.2], "rev-vdW-DF2": [2.0, 2.5, 2.8], "optB88-vdW": [0.0, 0.4, 1.0], "spread": [2.0, 2.1, 1.8]}}, "at_400_C": {"the inhibitor": "By r²SCAN+rVV10, on Ta(110) the inhibitor thins or decomposes, and on SiO₂ it reacts too slowly to stay. On Ta(110) heat breaks up a better-held molecule of the layer in very roughly 10^-11 s (C₄H₉S* → C₄H₉* + S*, -1.4 eV), though its fragments may rejoin. What that leaves can differ from the calculated gap.", "without the inhibitor": "By r²SCAN+rVV10, on Ta(110) the precursor binds by 8.9 eV and stays, and is assumed to be taken up at every collision, which is an upper limit, as any barrier on its way in is left out. On SiO₂ the precursor is taken up by reacting (O–H* + MoCl₅ → O–MoCl₄* + HCl), at about 10^2 s⁻¹. On SiO₂ that reaction may have an easier way than the one that is given, so the rate may be too low. Its calculated uptake is at least tenfold faster on Ta(110) by r²SCAN+rVV10 and rev-vdW-DF2, but within tenfold on the two by optB88-vdW. It's over 1 s⁻¹ on both by all 3 methods."}}, "run_times": {"about": "Measured hours of all the calculations that this pair draws on, most of which other records share. A card is a GPU.", "programs": ["dft", "dft", "PET-MAD-S 1.6.0", "dft-python", "simple-dftd3 1.7"], "r²SCAN+rVV10": {"core_hours": 2779.6}, "rev-vdW-DF2": {"core_hours": 282.01}, "optB88-vdW": {"core_hours": 261.4}, "HSE06-D3(BJ)": {"core_hours": 1.54, "card_hours": 0.15}, "ωB97M-V": {"core_hours": 0.53, "card_hours": 0.15}, "searches, and other runs": {"core_hours": 746.62, "card_hours": 0.17}}}